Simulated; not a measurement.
{"series": "Core levels after a step on several surfaces: first AlMe₂(OiPr) monomer binds at X–H and loses Me as CH₄; and in this step O₃ enters a C–H bond of the grafted group's OiPr", "what_changes": "the surface", "about": "These values are gathered from the members' own records, and the series may have further members that aren't given here. A pair of members is compared in the methods that have both. The methods disagree on it if two put it in opposite orders, each by more than any stated margin, and it's otherwise too close to tell if one is within that margin. Signs are counted likewise. A percentage is null where the mean size is within the margin. Agreement between methods doesn't show that they're right.", "quantities": [{"quantity": "Al 2p3/2 binding energy from the clean face's vacuum level, in eV", "methods_and_checks": ["Plane-wave PAW DFT in VASP 6.6.1, as the difference of total energies with and without a core hole, corrected on a surface for the hole's periodic images. Each functional takes the same structure, which r²SCAN+rVV10 in our DFT code relaxed, mostly from a learned potential's proposal. Each element's binding energies are tied to one measured line, so the functionals' agreement on their size shows little, and it's their changes between members that test them. The runs have a frozen core, and on our test molecules r²SCAN's 2p shifts of Al, Si, P and S were on average 6 to 7% larger than all-electron PySCF's, by up to 0.6 eV, and some metals' were off by as large a share or more. A small shift whose initial- and final-state parts nearly cancel can be off by a larger one. A member with unlike atoms of an element gives the sort that its note names. Unless the quantity names an element, that atom can be of another element from one member to the next, as the one that binds comes first. Outside metals each face has its own zero, its vacuum level, so a change of binding energy between faces includes that of their potentials, and spectra wouldn't show it as it stands. Members can differ in their site and coverage, and their own records have the known errors."], "members": [{"member": "hydroxylated α-Al₂O₃(0001), with 15.3 bridging OH per nm²", "note": "2p3/2 of Al in C4H10AlO4, bonded to O and C, and to 2 O of the surface; its sort is unchecked against measurements", "r²SCAN": 77.45, "HSE06": 77.38, "PBEsol": 77.29}, {"member": "α-cristobalite SiO₂(101) with 4.9 single silanols per nm²", "note": "2p3/2 of Al in C4H10AlO4, bonded to O and C, and to 2 O of the surface; its own record has a doubt; its sort is unchecked against measurements", "r²SCAN": 79.55, "HSE06": 79.53, "PBEsol": 79.4}], "agreement": {"margin": 0.1, "all methods": {"on_each_member's_sign": {"agree": 2, "disagree": 0}, "on_each_pair's_order": {"agree": 1, "disagree": 0}}, "HSE06 against r²SCAN": {"on_each_member's_sign": {"agree": 2, "disagree": 0}, "on_each_pair's_order": {"agree": 1, "disagree": 0}, "mean_difference": -0.045, "mean_absolute_difference_as_percent_of_the_mean_size": 0.1, "mean_absolute_difference_in_changes_between_members_as_percent_of_their_mean_size": 2.4}, "PBEsol against r²SCAN": {"on_each_member's_sign": {"agree": 2, "disagree": 0}, "on_each_pair's_order": {"agree": 1, "disagree": 0}, "mean_difference": -0.155, "mean_absolute_difference_as_percent_of_the_mean_size": 0.2, "mean_absolute_difference_in_changes_between_members_as_percent_of_their_mean_size": 0.5}}}, {"quantity": "O 1s binding energy from the clean face's vacuum level, in eV", "methods_and_checks": ["Plane-wave PAW DFT in VASP 6.6.1, as the difference of total energies with and without a core hole, corrected on a surface for the hole's periodic images. Each functional takes the same structure, which r²SCAN+rVV10 in our DFT code relaxed, mostly from a learned potential's proposal. Each element's binding energies are tied to one measured line, so the functionals' agreement on their size shows little, and it's their changes between members that test them. The runs have a frozen core, and on our test molecules r²SCAN's 2p shifts of Al, Si, P and S were on average 6 to 7% larger than all-electron PySCF's, by up to 0.6 eV, and some metals' were off by as large a share or more. A small shift whose initial- and final-state parts nearly cancel can be off by a larger one. A member with unlike atoms of an element gives the sort that its note names. Unless the quantity names an element, that atom can be of another element from one member to the next, as the one that binds comes first. Outside metals each face has its own zero, its vacuum level, so a change of binding energy between faces includes that of their potentials, and spectra wouldn't show it as it stands. Members can differ in their site and coverage, and their own records have the known errors."], "members": [{"member": "hydroxylated α-Al₂O₃(0001), with 15.3 bridging OH per nm²", "note": "1s of O in C4H10AlO4, bonded to C and Al; its sort is unchecked against measurements", "r²SCAN": 534.95, "HSE06": 534.89, "PBEsol": 535.06}, {"member": "α-cristobalite SiO₂(101) with 4.9 single silanols per nm²", "note": "1s of O in C4H10AlO4, bonded to C and Al; its own record has a doubt; its sort is unchecked against measurements", "r²SCAN": 537.03, "HSE06": 537.0, "PBEsol": 537.11}], "agreement": {"margin": 0.1, "all methods": {"on_each_member's_sign": {"agree": 2, "disagree": 0}, "on_each_pair's_order": {"agree": 1, "disagree": 0}}, "HSE06 against r²SCAN": {"on_each_member's_sign": {"agree": 2, "disagree": 0}, "on_each_pair's_order": {"agree": 1, "disagree": 0}, "mean_difference": -0.045, "mean_absolute_difference_as_percent_of_the_mean_size": 0.0, "mean_absolute_difference_in_changes_between_members_as_percent_of_their_mean_size": 1.4}, "PBEsol against r²SCAN": {"on_each_member's_sign": {"agree": 2, "disagree": 0}, "on_each_pair's_order": {"agree": 1, "disagree": 0}, "mean_difference": 0.095, "mean_absolute_difference_as_percent_of_the_mean_size": 0.0, "mean_absolute_difference_in_changes_between_members_as_percent_of_their_mean_size": 1.4}}}, {"quantity": "C 1s binding energy from the clean face's vacuum level, in eV", "methods_and_checks": ["Plane-wave PAW DFT in VASP 6.6.1, as the difference of total energies with and without a core hole, corrected on a surface for the hole's periodic images. Each functional takes the same structure, which r²SCAN+rVV10 in our DFT code relaxed, mostly from a learned potential's proposal. Each element's binding energies are tied to one measured line, so the functionals' agreement on their size shows little, and it's their changes between members that test them. The runs have a frozen core, and on our test molecules r²SCAN's 2p shifts of Al, Si, P and S were on average 6 to 7% larger than all-electron PySCF's, by up to 0.6 eV, and some metals' were off by as large a share or more. A small shift whose initial- and final-state parts nearly cancel can be off by a larger one. A member with unlike atoms of an element gives the sort that its note names. Unless the quantity names an element, that atom can be of another element from one member to the next, as the one that binds comes first. Outside metals each face has its own zero, its vacuum level, so a change of binding energy between faces includes that of their potentials, and spectra wouldn't show it as it stands. Members can differ in their site and coverage, and their own records have the known errors."], "members": [{"member": "hydroxylated α-Al₂O₃(0001), with 15.3 bridging OH per nm²", "note": "1s of C in C4H10AlO4, bonded to 3 H and Al; its sort is unchecked against measurements", "r²SCAN": 287.12, "HSE06": 287.14, "PBEsol": 287.22}, {"member": "α-cristobalite SiO₂(101) with 4.9 single silanols per nm²", "note": "1s of C in C4H10AlO4, bonded to 2 O and 2 C; its own record has a doubt; its sort is unchecked against measurements", "r²SCAN": 293.29, "HSE06": 293.43, "PBEsol": 293.27}], "agreement": {"margin": 0.1, "all methods": {"on_each_member's_sign": {"agree": 2, "disagree": 0}, "on_each_pair's_order": {"agree": 1, "disagree": 0}}, "HSE06 against r²SCAN": {"on_each_member's_sign": {"agree": 2, "disagree": 0}, "on_each_pair's_order": {"agree": 1, "disagree": 0}, "mean_difference": 0.08, "mean_absolute_difference_as_percent_of_the_mean_size": 0.0, "mean_absolute_difference_in_changes_between_members_as_percent_of_their_mean_size": 1.9}, "PBEsol against r²SCAN": {"on_each_member's_sign": {"agree": 2, "disagree": 0}, "on_each_pair's_order": {"agree": 1, "disagree": 0}, "mean_difference": 0.04, "mean_absolute_difference_as_percent_of_the_mean_size": 0.0, "mean_absolute_difference_in_changes_between_members_as_percent_of_their_mean_size": 1.9}}}, {"quantity": "shift from the substrate's own line, of a surface atom that the species has changed, in eV", "methods_and_checks": ["Plane-wave PAW DFT in VASP 6.6.1, as the difference of total energies with and without a core hole, corrected on a surface for the hole's periodic images. Each functional takes the same structure, which r²SCAN+rVV10 in our DFT code relaxed, mostly from a learned potential's proposal. Each element's binding energies are tied to one measured line, so the functionals' agreement on their size shows little, and it's their changes between members that test them. The runs have a frozen core, and on our test molecules r²SCAN's 2p shifts of Al, Si, P and S were on average 6 to 7% larger than all-electron PySCF's, by up to 0.6 eV, and some metals' were off by as large a share or more. A small shift whose initial- and final-state parts nearly cancel can be off by a larger one. A member with unlike atoms of an element gives the sort that its note names. Unless the quantity names an element, that atom can be of another element from one member to the next, as the one that binds comes first. Outside metals each face has its own zero, its vacuum level, so a change of binding energy between faces includes that of their potentials, and spectra wouldn't show it as it stands. Members can differ in their site and coverage, and their own records have the known errors."], "members": [{"member": "hydroxylated α-Al₂O₃(0001), with 15.3 bridging OH per nm²", "note": "1s of surface O bonded to 2 Al, and to Al of the species; its sort is unchecked against measurements", "r²SCAN": -0.47, "HSE06": -0.45, "PBEsol": -0.46}, {"member": "α-cristobalite SiO₂(101) with 4.9 single silanols per nm²", "note": "1s of surface O bonded to Si, and to Al of the species; its own record has a doubt; its sort is unchecked against measurements", "r²SCAN": -1.24, "HSE06": -1.27, "PBEsol": -1.2}], "agreement": {"margin": 0.1, "all methods": {"on_each_member's_sign": {"agree": 2, "disagree": 0}, "on_each_pair's_order": {"agree": 1, "disagree": 0}}, "HSE06 against r²SCAN": {"on_each_member's_sign": {"agree": 2, "disagree": 0}, "on_each_pair's_order": {"agree": 1, "disagree": 0}, "mean_difference": -0.005, "mean_absolute_difference_as_percent_of_the_mean_size": 2.9, "mean_absolute_difference_in_changes_between_members_as_percent_of_their_mean_size": 6.5}, "PBEsol against r²SCAN": {"on_each_member's_sign": {"agree": 2, "disagree": 0}, "on_each_pair's_order": {"agree": 1, "disagree": 0}, "mean_difference": 0.025, "mean_absolute_difference_as_percent_of_the_mean_size": 2.9, "mean_absolute_difference_in_changes_between_members_as_percent_of_their_mean_size": 3.9}}}]}